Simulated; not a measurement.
{"formula": "FeRhIr2", "space_group": "P4/mmm", "property": "magnetic ground state among collinear orders", "method": {"name": "r²SCAN", "program": "dft", "known_error": "On metals of V to Ni other than oxides and halides in our tests, it told rightly whether a magnet has a net moment or is an antiferromagnet in 82 of 96, made strong magnets' net moments 14% too large on average, and gave moments to 13 of 22 that have no magnetic order. Its competing phases and elements may have used any of our builds. Put on one zero, their energies agreed within 0.13 meV per atom in nine of ten, but about one magnetic run in fifty ended in another state."}, "notes": ["The moments are spins alone, and a site's is that within a sphere whose radius is about 0.4 of its atom's shortest bond.", "The values with spin–orbit coupling rest on a further run, with no atom moved and the spins started along c. All the others leave it out.", "r²SCAN puts the magnetic metals Cr, Fe and Co too low in energy beside many of their compounds, so one that has been made can seem unstable, most of all where that element is among its competing phases.", "Plain r²SCAN's moments in the antiferromagnetic metals that we tested were about right where the measured ones are large, but 1 to 2 μB too high where those are about 2 μB or less. Plain r²SCAN also gives moments, small or large, to many metals that have no magnetic order."], "caution": "Some of these results are doubtful; see the notes after them.", "values": {"magnetic_order": "antiferromagnetic", "kind_of_order_is_decided_in_this_method": true, "net_moment_μB_per_formula_unit": 0.0, "site_moments_μB": {"Fe": [3.03, -3.03], "Rh": [0.32, -0.32]}, "with_spin_orbit": {"sizes_of_spin_moments_μB": {"Fe": 2.99, "Rh": 0.29}}, "without_it_on_the_same_k_points": {"sizes_of_spin_moments_μB": {"Fe": 3.02, "Rh": 0.33}}, "list_of_orders": [{"order": "spins opposed in all of the Fe–Fe pairs at 2.70 Å and half at 7.48 Å", "energy_meV_per_magnetic_atom": -67}, {"order": "the ground state's order (spins opposed in all of the Fe–Fe pairs at 2.70 Å and none at 7.48 Å)", "energy_meV_per_magnetic_atom": -65}, {"order": "spins opposed in half of the Fe–Fe pairs at 2.70 Å and none at 7.48 Å", "energy_meV_per_magnetic_atom": -52}, {"order": "spins opposed in all of the Fe–Fe pairs at 2.70 Å and all at 7.48 Å", "energy_meV_per_magnetic_atom": -49}, {"order": "parallel spins", "energy_meV_per_magnetic_atom": 0}]}, "structure": {"cell": {"a": 2.712, "c": 7.381}, "sites": [["Fe", "1a", 0, 0, 0], ["Rh", "1b", 0, 0, 0.5], ["Ir", "2h", 0.5, 0.5, 0.2402]], "relaxed_in": "r²SCAN", "starting_structure": "a calculated one from the Alexandria database"}, "ground_state": {"method": "r²SCAN", "program": "dft", "energy_above_hull_meV_per_atom": 53}, "notes_on_the_results": {"notes": ["By their coarse meshes of k-points, the list's energies can be several meV off.", "Spins are opposed in all of the Fe–Fe pairs at 2.71 Å and in none at 3.84 Å. The spins form alternating (110) layers, 1.9 Å apart.", "This is the lowest state found from 11 collinear starts. The list's distances and energies, per Fe, are from rougher runs with fewer k-points, on the structure relaxed from parallel spins. With the two compared states relaxed and with the full k-points, this state lies 94 meV per Fe below parallel spins. The order that is lowest in the list was relaxed too, and ended clearly higher. The list leaves out further states, from +4.4 up."]}}